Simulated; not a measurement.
{"formula": "La3Ta2P2N4", "space_group": "I4/mmm", "property": "plasma frequency and Fermi velocity", "method": {"name": "r²SCAN", "program": "The DFT code and BoltzTraP2 26.3.1", "known_error": "In our tests on 28 metals, its plasma frequencies missed the measured ones by 13% in the median and were mostly too high, most of all in the magnets Fe and FeSn, at 1.7 and 2.6 times the measured."}, "notes": ["BoltzTraP2 interpolated the bands from 684 irreducible k-points. The sums over the Fermi surface are at 300 K, without spin–orbit coupling. The plasma frequency is Drude's, unscreened. All electrons are taken to have one mean free path λ, which isn't calculated. Correlations that make electrons heavier are left out."], "structure": {"cell": {"a": 4.141, "c": 22.26}, "sites": [["La", "2a", 0, 0, 0], ["La", "4e", 0, 0, 0.1653], ["Ta", "4e", 0, 0, 0.413], ["P", "4e", 0, 0, 0.3041], ["N", "8g", 0, 0.5, 0.0767]], "relaxed_in": "r²SCAN", "starting_structure": "a calculated one, made by putting other elements into a structure from the Materials Project or the Crystallography Open Database and relaxing it with the learned potential PET-OMat"}, "values": {"plasma_frequency_eV": 2.27, "rms_fermi_velocity_1e5_m_per_s": 4.97, "resistivity_times_mean_free_path_1e-16_ohm_m2": 49.3, "lowest_plasma_frequency_eV": 0.3, "highest_plasma_frequency_eV": 2.77, "resistivity_times_mean_free_path_along_best_axis_1e-16_ohm_m2": 33.3, "resistivity_times_mean_free_path_along_worst_axis_1e-16_ohm_m2": null}, "ground_state": {"method": "r²SCAN", "program": "dft", "energy_above_hull_meV_per_atom": 50, "magnetic_order": "none"}, "notes_on_the_results": {"notes": ["The plasma frequency is 2.77 eV in the ab plane and 0.30 along c, with a root mean square of 2.27. On their own k-mesh, these sums have 0.14 states per eV and atom at the Fermi level.", "The resistivity times λ is 33.3 × 10⁻¹⁶ Ω m² in the ab plane and 1300 along c, with a harmonic mean of 49.3. A product of over 999 isn't given as a value, since it is only rough, and the k-mesh's noise can make it far too low."]}, "run_times": {"this_property": ["r²SCAN single point with band energies (11 atoms, 256 k-points, bands at 60 k-points): 21 s on 4 vCPUs (AMD EPYC).", "r²SCAN single point with band energies, 6 runs (11 atoms, 256 k-points): from 10 s (bands at 106 k-points) to 26 s (bands at 320 k-points) on 16 vCPUs (AMD EPYC), summing to 1.9 min.", "BoltzTraP2, band interpolation and Boltzmann transport, 4 runs (11 atoms, 5 bands): from 3 s (273 irreducible k-points) to 5 s (684 irreducible k-points) on 4 vCPUs, summing to 16 s.", "Together these used 32 vCPU-minutes."]}}